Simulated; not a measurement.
{"property": "formation energy and charge levels of a defect in a 2D semiconductor or insulator", "host": "monolayer arsenene (buckled honeycomb)", "formula": "As", "defect": "a vacancy on a site of As", "symbol": "v_As", "series": ["Atoms on a site of As, in monolayer arsenene, with what is put in changing", "Monolayers with a vacancy on the site of an atom, with the host changing"], "method": "Plane-wave PAW DFT in our DFT code, on a free-standing monolayer that repeats only in its plane, with no symmetry and no vibrations. r²SCAN+rVV10 made 82 rough relaxations in a cell of 32 sites at one k-point, from different sites, remade bonds, random moves and net spins, and from the lowest neutral shapes among 120 relaxations in the learned potential PET-MAD and in another. r²SCAN+rVV10 relaxed the lowest few at each charge in the main cell of 72 sites at Γ, and HSE06, which has no dispersion here, relaxed the lowest few of those, and each charge's shape at the next. r²SCAN+rVV10 also tried HSE06's lowest. rev-vdW-DF2 relaxed only r²SCAN+rVV10's lowest, or failing that HSE06's. Each of these three functionals has its own lattice, which is held. Forces were brought under 0.025 eV/Å. The charges from −2 to +2 were tried. The screened hybrid is a single point on HSE06's structure. It is r²SCAN with a share of exact exchange that follows the sheet's calculated screening, from 8% at short range to 100% at long range. Spin–orbit coupling is only in the values that name it, which are single points with any moment along the normal. Each listed charge's lowest state in the main cell was tested by our DFT code's search for lower electronic states. A charged cell is corrected to a lone defect by our own form of the dielectric-slab correction (after Komsa and others, Phys. Rev. X 4, 031044), with r²SCAN+rVV10's static polarisabilities and the far atoms' potentials.", "lab_check_and_known_error": "This kind missed its lab check for levels, sites and ionisation energies, and passed it for the type of doping. The levels were measured by tunnelling in Mo and W dichalcogenides on substrates, while these sheets are free, and are themselves uncertain by 0.1 to 0.35 eV. With spin–orbit shifts added, HSE06's one-electron levels missed 21 measured depths by 0.30 eV on average (14% of the gap, against a mark of 10%), mostly by being shallower, and ordered 87% of clearly different pairs rightly. Its charge transition levels missed 12 by 0.29 eV (15%), the screened hybrid's by 0.27 (14%), and both ordered only 55% rightly. HSE06 had the measured type of doping in 24 of 26 cases, and the site, shape or spin in 10 of 14, some of them measured on thicker crystals, and two hosts' ionisation energies missed by 3% on average. Before doubtful measurements were set aside those were 25 of 29, 10 of 15 and, for three hosts, 6%. No formation energy was checked against a measurement. In r²SCAN+rVV10, and mostly in Mo and W dichalcogenides, a cell about twice as large moved formation energies and levels by 0.02 eV on average (under 1% of the mean energy or gap), though a shallow carrier's can move by 0.2. In that functional VASP repeated 49 formation energies to 0.02 eV on average (0.7% of their mean size), and 99 levels to under 0.01 eV (0.3% of the gap). In 59 cases from across this kind, a search with three times the starts found an HSE06 state that was over 0.1 eV lower (4% of a typical gap) at 10 of 195 charges, by up to 0.85 eV, though at none in a Mo or W dichalcogenide.", "definitions": "A defect counts as named while its guests stay near their sites and no other atom leaves its own by most of a bond. Other defects of the same atoms, such as swaps, weren't searched in full. Charge transition levels are thermodynamic, between the lowest shapes and spins found at each charge, and include the weakly screened energy of charging a sheet in vacuum. Of the band gaps, only the screened hybrid's and G₀W₀'s have that energy too, so a level just beyond another method's edge (a negative depth) can be inside a free sheet's gap. The screened hybrid's depths can be a few tenths of an eV too large, as its gap is mostly wider than G₀W₀'s and lacks spin–orbit coupling. A substrate or a dielectric would narrow the gap, and make donors and acceptors shallower. A carrier spreads over the cell if its mean weight on the outer half of the atoms is over 60% of that on all. A charge that is only such a carrier isn't counted, and a method that doesn't hold a charge has no value for its levels. A defect that is positive at mid-gap acts as a donor, and one that is negative as an acceptor, while a neutral one may still be a deep trap. There two charges are given where a level lies within 0.1 eV, and a neutral defect's spread carrier counts as given up. The screening length is 2π times the in-plane polarisability. One-electron levels are Kohn–Sham eigenvalues above that method's valence band, aligned by the far atoms with no charge correction. They're among the ten bands on either side of the last filled one, less those that spread over the cell. Without spin or spin–orbit coupling each holds two electrons. HSE06's solid reservoirs have r²SCAN+rVV10's cells, which are scaled to its own minimum unless they hold layers, chains or molecules. In a limit that is rich in one of the host's elements, the monolayer sets the other's, and no further compound is considered. A method in which the monolayer is unstable against its elements has no such limits. Heights count from the bent sheet, and nearest atoms are in Å from the defect's middle, with z along the normal. Moments are Hirshfeld's. A small v is a vacancy.", "notes": ["At the charge +2, r²SCAN+rVV10 didn't hold a further hole at the defect.", "In HSE06 the level to the charge -2 lies well inside the conduction band, and isn't listed."], "host_values": {"lattice_constants_Å": {"HSE06": [3.566], "r²SCAN+rVV10": [3.562], "rev-vdW-DF2": [3.593]}, "bonds_in_HSE06_Å": {"As–As": [2.47]}, "band_gap_eV": {"HSE06": 2.27, "screened hybrid": 3.08, "r²SCAN+rVV10": 1.92, "rev-vdW-DF2": 1.56, "r²SCAN+rVV10 with spin–orbit coupling": 1.8, "G₀W₀ from r²SCAN, on HSE06's structure": 3.05}, "valence_band_from_the_vacuum_eV": {"HSE06": -5.86, "screened hybrid": -6.29, "r²SCAN+rVV10": -5.67, "rev-vdW-DF2": -5.49, "r²SCAN+rVV10 with spin–orbit coupling": -5.54}, "static_screening_length_in_r²SCAN+rVV10_Å": 25.6}, "formation_energy_when_neutral_eV": {"caution": "Some of these results are doubtful; see the notes after them.", "from solid As (R-3m)": {"HSE06": 2.17, "r²SCAN+rVV10": 2.01, "rev-vdW-DF2": 1.78}, "with As from the monolayer itself": {"HSE06": 2.15, "r²SCAN+rVV10": 2.1, "rev-vdW-DF2": 1.9}, "notes_on_the_results": {"caution": ["The defect overlaps its images, so this value depends on the cell's size. In r²SCAN+rVV10 it moves by +0.25 eV from Γ to the zone's boundary."]}}, "charge_with_the_Fermi_level_at_mid_gap": {"HSE06": "0", "screened hybrid": "0", "r²SCAN+rVV10": "0", "rev-vdW-DF2": "0"}, "charges_stable_within_the_gap": {"HSE06": [1, 0, -1], "screened hybrid": [1, 0, -1]}, "charge_transition_levels": [{"transition": "(+1/0)", "caution": "Some of these results are doubtful; see the notes after them.", "from_the_vacuum_eV": {"HSE06": -5.69, "screened hybrid": -5.78, "r²SCAN+rVV10": -5.6, "rev-vdW-DF2": -5.39, "r²SCAN+rVV10 with spin–orbit coupling": -5.58}, "above_the_valence_band_eV": {"HSE06": 0.17, "screened hybrid": 0.51, "r²SCAN+rVV10": 0.07, "rev-vdW-DF2": 0.1, "r²SCAN+rVV10 with spin–orbit coupling": -0.03}, "below_the_conduction_band_eV": {"HSE06": 2.1, "screened hybrid": 2.57, "r²SCAN+rVV10": 1.85, "rev-vdW-DF2": 1.46, "r²SCAN+rVV10 with spin–orbit coupling": 1.83}, "notes_on_the_results": {"caution": ["The defect overlaps its images, so this value depends on the cell's size. In r²SCAN+rVV10 it moves by -0.22 eV from Γ to the zone's boundary."]}}, {"transition": "(0/-1)", "from_the_vacuum_eV": {"HSE06": -4.14, "screened hybrid": -4.23, "r²SCAN+rVV10": -4.14, "rev-vdW-DF2": -4.06, "r²SCAN+rVV10 with spin–orbit coupling": -4.13}, "above_the_valence_band_eV": {"HSE06": 1.72, "screened hybrid": 2.07, "r²SCAN+rVV10": 1.53, "rev-vdW-DF2": 1.43, "r²SCAN+rVV10 with spin–orbit coupling": 1.41}, "below_the_conduction_band_eV": {"HSE06": 0.55, "screened hybrid": 1.02, "r²SCAN+rVV10": 0.39, "rev-vdW-DF2": 0.13, "r²SCAN+rVV10 with spin–orbit coupling": 0.38}}], "agreement_of_the_methods": "HSE06, r²SCAN+rVV10 and rev-vdW-DF2 agree on the sign of the formation energy from the elements, and span 0.39 eV, or 18% of the largest. HSE06, screened hybrid, r²SCAN+rVV10 and rev-vdW-DF2 agree on its charge at mid-gap. From the vacuum, the 4 functionals' (+1/0) levels span 0.39 eV, or 17% of HSE06's gap. From the vacuum, the 4 functionals' (0/-1) levels span 0.17 eV, or 7% of HSE06's gap.", "states": [{"charge": 1, "method": "HSE06", "net_spin_μB": 0, "structure": "A site of As is empty, and around it As–As is 3.30 (×2) and 3.32 Å, against 3.57 Å in the perfect sheet.", "one_electron_levels_in_the_gap_eV": {"HSE06": ["1.05 (×2): empty"], "r²SCAN+rVV10 with spin–orbit coupling": ["0.62 (×2): empty", "0.67 (×2): empty"]}, "charge_correction_eV": 0.67, "nearest_atoms": ["As -1.65 -0.96 -0.65", "As 1.65 -0.95 -0.65", "As 0.00 1.92 -0.65", "As 1.71 -3.00 0.72", "As 3.45 0.02 0.72", "As -3.45 0.02 0.72", "As -1.74 2.98 0.72", "As -1.71 -3.00 0.72", "As 1.74 2.98 0.72"], "next_states_found": [{"higher_by_eV": {"HSE06": 0.4}, "net_spin_μB": 0, "structure": "One As lies 1.52 Å inwards and 0.46 Å sideways from a site of As, with 2 As at 2.42 Å. A site of As is empty, and around it As–As is 3.06 Å, against 3.57 Å in the perfect sheet. Those two sites are 2.47 Å apart."}]}, {"charge": 0, "method": "HSE06", "net_spin_μB": 1, "structure": "A site of As is empty, and around it As–As is 2.78 and 3.60 (×2) Å, against 3.57 Å in the perfect sheet.", "largest_moments_μB": ["As 0.63", "As 0.05", "As 0.05"], "one_electron_levels_in_the_gap_eV": {"HSE06": ["0.35: up, filled", "1.79: up, empty", "1.63: down, empty", "1.82: down, empty"], "r²SCAN+rVV10 with spin–orbit coupling": ["0.29: filled", "1.17: empty", "1.25: empty", "1.28: empty"]}, "nearest_atoms": ["As 1.39 -1.07 -0.69", "As -1.39 -1.07 -0.70", "As 0.00 2.24 -0.91", "As 3.24 0.01 0.68", "As -3.25 0.01 0.67", "As -1.70 -3.10 0.66", "As 1.70 -3.10 0.67", "As 1.72 3.12 0.57", "As -1.72 3.13 0.57"], "next_states_found": [{"higher_by_eV": {"HSE06": 0.07}, "net_spin_μB": 1, "structure": "A site of As is empty, and around it As–As is 3.33 (×2) and 3.67 Å, against 3.57 Å in the perfect sheet. Its moments are opposed (a broken-symmetry state), so this isn't a true gap between multiplets."}]}, {"charge": -1, "method": "HSE06", "net_spin_μB": 2, "structure": "A site of As is empty, and around it As–As is 3.57 Å, against 3.57 Å in the perfect sheet.", "largest_moments_μB": ["As 0.48", "As 0.48", "As 0.48"], "one_electron_levels_in_the_gap_eV": {"HSE06": ["0.88 (×2): up, filled", "0.63: down, filled", "2.11 (×2): down, empty"], "r²SCAN+rVV10 with spin–orbit coupling": ["0.37: filled", "0.79: filled", "0.83: filled", "1.66 (×2): empty"]}, "charge_correction_eV": 0.72, "nearest_atoms": ["As 1.78 -1.03 -0.84", "As 0.00 2.07 -0.83", "As -1.79 -1.03 -0.83", "As -1.72 3.02 0.63", "As -3.47 -0.02 0.62", "As 3.47 -0.02 0.60", "As 1.72 3.02 0.62", "As 1.75 -3.00 0.59", "As -1.75 -3.00 0.60"], "next_states_found": [{"higher_by_eV": {"HSE06": 0.15}, "net_spin_μB": 0, "structure": "A site of As is empty, and around it As–As is 2.65 and 3.62 (×2) Å, against 3.57 Å in the perfect sheet. Of the host's atoms, these have drawn together: As–As from 3.57 to 2.65 Å. The sheet bends by 0.2 Å across the cell."}, {"higher_by_eV": {"HSE06": 0.16}, "net_spin_μB": 0, "structure": "A site of As is empty, and around it As–As is 3.45, 3.53 and 3.71 Å, against 3.57 Å in the perfect sheet. The sheet bends by 0.1 Å across the cell. Its moments are opposed (a broken-symmetry state), so this isn't a true gap between multiplets."}]}], "run_times": ["r²SCAN+rVV10 single point in our DFT code (32 atoms): 14 s on 4 vCPUs (AMD EPYC).", "r²SCAN+rVV10 rough relaxations of the search, up to eight in turn, in our DFT code, 20 runs (31 atoms): 112 to 1,118 s each on 4 vCPUs (AMD EPYC, Intel Xeon).", "relaxations with a learned potential, and not DFT (31 atoms): 9 s on one shared H100.", "relaxations with the learned potential PET-MAD, and not DFT (31 atoms): 87 s on 16 vCPUs (AMD EPYC).", "r²SCAN+rVV10 single point in our DFT code, 6 runs (71 to 72 atoms): 22 to 124 s each on 16 vCPUs (AMD EPYC, Intel Xeon).", "r²SCAN+rVV10 relaxation in our DFT code, 14 runs (71 atoms): 57 to 589 s each on 16 vCPUs (AMD EPYC, Intel Xeon).", "HSE06 single point in our DFT code (72 atoms): 18 s on one H200.", "HSE06 relaxation in our DFT code, 12 runs (71 atoms): 10 to 22 s each on one H200.", "HSE06 search for a lower electronic state in our DFT code, 4 runs (71 atoms): 20 to 24 s each on one H200.", "r²SCAN+rVV10 search for a lower electronic state in our DFT code, 5 runs (71 atoms): 99 to 314 s each on 16 vCPUs (AMD EPYC, Intel Xeon).", "screened hybrid single point in our DFT code (72 atoms): 23 s on one H200.", "screened hybrid single point with a search for a lower electronic state in our DFT code, 4 runs (71 atoms): 26 to 64 s each on one H200.", "rev-vdW-DF2 single point in our DFT code (72 atoms): 17 s on 16 vCPUs (AMD EPYC).", "rev-vdW-DF2 relaxation with a search for a lower electronic state in our DFT code, 4 runs (71 atoms): 23 to 211 s each on 16 vCPUs (AMD EPYC, Intel Xeon).", "r²SCAN+rVV10 spin–orbit single point in our DFT code (72 atoms): 10 s on one H200.", "r²SCAN+rVV10 spin–orbit single point with a search for a lower electronic state in our DFT code, 4 runs (71 atoms): 9 to 20 s each on one H200.", "HSE06 search for a lower electronic state in our DFT code (71 atoms): 1,968 s on 16 vCPUs (Intel Xeon).", "HSE06 search for a lower electronic state in our DFT code (71 atoms): 29 s on one H100."]}